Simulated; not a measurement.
{"formula": "GaSb", "space_group": "F-43m", "property": "a dopant's or impurity's charge states, levels and formation energy", "of": {"defect": "Se on Sb's site"}, "series": ["Guests on Sb's site in GaSb (F-43m)", "Se on Sb's site in different crystals"], "results": {"r²SCAN+rVV10": {"method": {"name": "r²SCAN+rVV10 supercell at one k-point, searched from several starting structures in PBEsol, corrected for its size, and set against HSE06's band edges", "program": "VASP 6.6.1 for the supercells and the alignment of the band edges, and our DFT code for the host's permittivities, gap in HSE06 and competing phases, with our own scripts for the search, the relaxations and the size correction", "known_error": "As it's run here, 16 levels of single donors were 0.12 eV from measured ones on average, or 39% of their mean depth. It gave no value for 4 more, which may be the harder ones. The tests of the method as it's run here weren't blind: the calculation, and our rules for which values count, were refined after results on those cases had been seen, though nothing was fitted to them. With earlier builds and no larger supercell, a blind test missed our pass mark on 20 donors, whose depths were 0.15 eV from measured ones on average (75% of the mean depth). Formation energies were checked only for 8 interstitial 3d metals in Si, and were 0.43 eV (16%) from measured ones on average, and mostly too low.", "formation_energies": "They are VASP's, all lowered by 0.01 eV, which is our DFT code's difference from it on single points at a charge of +1, each with its own elements. That is because VASP's PAW files here are lighter."}, "values": {"host_band_gap_in_HSE06_eV": 0.88, "stable_charges": [1, 0], "further_charges_may_be_stable": true, "transition_levels": [{"charges": "+1/0", "above_valence_band_eV": 0.86, "below_conduction_band_eV": 0.02}], "formation_energy_with_fermi_level_at_valence_band_top_eV": {"+1": 0.39, "0": 1.24}, "formation_energy_with_fermi_level_in_mid_gap_eV": 0.82, "growth_for_these_energies": {"favours_the_defect": "most", "chemical_potentials_from_elements_at_0_K_eV": {"Se": -1.35, "Sb": -0.42}, "in_equilibrium_with": ["solid GaSe from the Materials Project"]}, "unpaired_electrons": {"+1": 0, "0": 1}}, "bader_charges": {"method": "Bader's partition of r²SCAN+rVV10's density in our DFT code, on VASP's structures and spins, in units of e. They are usually much smaller than formal charges.", "by_the_cell's_charge": {"+1": {"guest": -0.78, "atom_that_it_replaces": -0.37, "nearest_neighbours": [{"element": "Ga", "count": 4, "mean_charge": 0.51, "in_the_perfect_crystal": 0.37}]}, "0": {"guest": -0.76, "atom_that_it_replaces": -0.37, "nearest_neighbours": [{"element": "Ga", "count": 4, "mean_charge": 0.47, "in_the_perfect_crystal": 0.37}]}}}, "second_code": {"method": "Our DFT code repeated the stable states in r²SCAN+rVV10 as single points on VASP's structures and spins, with its own PAW files and its own energies of the elements. It then searched each for a lower electronic state, with the spin free and the atoms held. The structures, the band edges, any change in a larger supercell and any hydrogen-like estimate are taken from the first calculation, so those aren't checked.", "levels_above_valence_band": {"(+1/0)": {"VASP_eV": 0.86, "dft_eV": 0.88, "difference_as_percent_of_the_gap": 2.3}}, "formation_energy_from_the_elements_in_mid_gap": {"VASP_eV": -0.1, "dft_eV": -0.11}, "search_by_charge": {"+1": "It found no state more than 0.05 eV lower.", "0": "It found no state more than 0.05 eV lower."}}}, "HSE06": {"method": {"name": "HSE06 supercell at one k-point, with the atoms relaxed from where r²SCAN+rVV10 left them after a search in PBEsol, and corrected for its size", "program": "Our DFT code, after the semilocal runs in VASP 6.6.1, with our own scripts for the search, the relaxations and the size correction", "known_error": "As it's run here, 19 levels of single donors were 0.10 eV from measured ones on average, or 32% of their mean depth. It gave no value for 1 more, which may be the harder ones. The tests of the method as it's run here weren't blind: the calculation, and our rules for which values count, were refined after results on those cases had been seen, though nothing was fitted to them. With an earlier build of VASP, no larger supercell and the atoms held, a blind test missed our pass mark on 20 donors, whose depths were 0.13 eV from measured ones on average (59% of the mean depth)."}, "values": {"host_band_gap_eV": 0.88, "stable_charges": [1, 0], "further_charges_may_be_stable": true, "transition_levels": [{"charges": "+1/0", "rests_on": "a hydrogen-like model with r²SCAN's band mass", "above_valence_band_eV": 0.88, "below_conduction_band_eV": 0.0, "kind": "shallow donor"}]}}, "DD-RSH-CAM": {"method": {"name": "DD-RSH-CAM supercell at one k-point, with the atoms relaxed from where r²SCAN+rVV10 left them after a search in PBEsol, and corrected for its size", "program": "Our DFT code, after the semilocal runs in VASP 6.6.1, with our own scripts for the search, the relaxations and the size correction", "known_error": "As it's run here, 20 levels of single donors were 0.15 eV from measured ones on average, or 50% of their mean depth, and mostly too deep. The tests of the method as it's run here weren't blind: the calculation, and our rules for which values count, were refined after results on those cases had been seen, though nothing was fitted to them. With an earlier build of VASP, no larger supercell and the atoms held, a blind test missed our pass mark on 17 donors, whose depths were 0.19 eV from measured ones on average (79% of the mean depth)."}, "values": {"host_band_gap_eV": 1.01, "stable_charges": [1, 0], "further_charges_may_be_stable": true, "transition_levels": [{"charges": "+1/0", "above_valence_band_eV": 0.93, "below_conduction_band_eV": 0.09}]}}}, "agreement": "The functionals r²SCAN+rVV10, HSE06 and DD-RSH-CAM agree that this defect can turn positive (a donor level), and that it is stable at a charge of +1 and 0. A level counts here however deep it is, and needn't dope the crystal. Further charges may be stable in each. The one level that can be compared is (+1/0): r²SCAN+rVV10, HSE06 and DD-RSH-CAM put it 98%, 100% and 92% of the way up their gaps, and differ by 8% of the gap. In HSE06 it is taken as shallow, with a hydrogen-like model's depth. These results aren't independent: the hybrids start from r²SCAN+rVV10's structures and spins, or from each other's, and try no other charge, and r²SCAN+rVV10 takes HSE06's band edges.", "formation_energy_from_the_elements_in_mid_gap": {"about": "The guest comes from its element at 0 K, and any atom that it replaces returns to its own, so no compound limits their chemical potentials. The Fermi level is in the middle of HSE06's gap, and each method has its own lowest charge there. The elements have r²SCAN's structures and magnetic orders in each method, but for weak moments and moves worth under 0.05 eV, and any change that r²SCAN found in a larger supercell is added in each. Unless it's noted otherwise, the r²SCAN and rev-vdW-DF2 values are VASP's, shifted by our DFT code's difference from it on single points in r²SCAN. The HSE06 value comes from the same code and supercells as its levels, with no dispersion forces. The rev-vdW-DF2 value comes from single points in VASP on r²SCAN's structures and spins, at each charge within 0.5 eV of the lowest in r²SCAN. HSE06's and rev-vdW-DF2's formation energies haven't been checked against measurements.", "r²SCAN+rVV10": {"program": "VASP, shifted towards our DFT code", "charge": 1, "energy_eV": -0.11}, "HSE06": {"program": "our DFT code", "charge": 1, "energy_eV": -0.12, "by_charge_with_fermi_level_at_valence_band_top_eV": {"+1": -0.56}}, "rev-vdW-DF2": {"program": "VASP, shifted towards our DFT code", "charge": 1, "energy_eV": -0.22}, "agreement": {"on_the_sign": "they agree", "spread_eV": 0.11, "spread_as_percent_of_the_mean_size": 73}}, "explaining_quantities": {"about": "These are for the first supercell, and the charges that came out stable, except those whose energy is only an estimate. Each functional relaxes from the last one's structure, and stops once it's predicted to gain under 8 meV more (16 in r²SCAN, after its first step), so distances may be a few hundredths of an Å off its own minimum, or still the last one's. One k-point can split bonds that should be equal, by as much as 6% for a soft centre in a narrow gap, and so a splitting of that size doesn't show a real distortion. A guest's move off its site may be false too. Orbitals are Kohn–Sham ones at the supercell's one k-point, which misses the band edges, and count from that functional's own valence-band top with no correction for the cell's charge, so they aren't transition levels. The nearest atoms needn't all be bonded.", "host_band_edges_on_r²SCAN+rVV10's_structure_with_the_mean_potentials_aligned": {"r²SCAN+rVV10": {"valence_band_top_eV": 0.0, "conduction_band_bottom_eV": 0.5}, "HSE06": {"valence_band_top_eV": -0.2, "conduction_band_bottom_eV": 0.67}}, "host_static_permittivity_in_r²SCAN_principal_values": [16.3, 16.3, 16.3], "r²SCAN+rVV10": {"moments_and_shares": "within VASP's atomic spheres", "nearest_atoms_of_the_replaced_atom_Å": {"Ga": [2.64, 2.64, 2.64, 2.64]}, "by_charge": {"+1": {"no_atom_moved_in_this_functional": true, "nearest_atoms_Å": {"Ga": [2.6, 2.62, 2.64, 2.66]}, "guest_off_its_site_Å": 0.02, "largest_move_of_a_host_atom_Å": 0.03, "the_cell's_moment_μB": 0, "highest_filled_orbital": {"eV": -0.22, "percent_on_the_guest": 2}, "lowest_empty_orbital": {"eV": 0.77, "percent_on_the_guest": 13}}, "0": {"no_atom_moved_in_this_functional": true, "nearest_atoms_Å": {"Ga": [2.58, 2.59, 2.61, 2.61]}, "guest_off_its_site_Å": 0.0, "largest_move_of_a_host_atom_Å": 0.06, "the_cell's_moment_μB": 1, "moment_on_the_guest_μB": 0.07, "highest_filled_orbital": {"eV": 0.7, "percent_on_the_guest": 13}, "lowest_empty_orbital": {"eV": 0.91, "percent_on_the_guest": 12}}}}, "HSE06": {"moments_and_shares": "Hirshfeld's and Voronoi's, in our DFT code", "nearest_atoms_of_the_replaced_atom_Å": {"Ga": [2.64, 2.64, 2.64, 2.64]}, "by_charge": {"+1": {"no_atom_moved_in_this_functional": true, "nearest_atoms_Å": {"Ga": [2.6, 2.62, 2.64, 2.66]}, "guest_off_its_site_Å": 0.02, "largest_move_of_a_host_atom_Å": 0.03, "the_cell's_moment_μB": 0, "highest_filled_orbital": {"eV": -0.28, "percent_on_the_guest": 1}, "lowest_empty_orbital": {"eV": 1.19, "percent_on_the_guest": 10}}}}, "DD-RSH-CAM": {"moments_and_shares": "Hirshfeld's and Voronoi's, in our DFT code", "nearest_atoms_of_the_replaced_atom_Å": {"Ga": [2.64, 2.64, 2.64, 2.64]}, "by_charge": {"+1": {"no_atom_moved_in_this_functional": true, "nearest_atoms_Å": {"Ga": [2.6, 2.62, 2.64, 2.66]}, "guest_off_its_site_Å": 0.02, "largest_move_of_a_host_atom_Å": 0.03, "the_cell's_moment_μB": 0, "highest_filled_orbital": {"eV": -0.25, "percent_on_the_guest": 1}, "lowest_empty_orbital": {"eV": 1.17, "percent_on_the_guest": 10}}, "0": {"no_atom_moved_in_this_functional": true, "nearest_atoms_Å": {"Ga": [2.58, 2.59, 2.61, 2.61]}, "guest_off_its_site_Å": 0.0, "largest_move_of_a_host_atom_Å": 0.06, "the_cell's_moment_μB": 1, "moment_on_the_guest_μB": 0.12, "highest_filled_orbital": {"eV": 0.87, "percent_on_the_guest": 11}, "lowest_empty_orbital": {"eV": 1.31, "percent_on_the_guest": 10}}}}}, "structure": {"host": {"relaxed_in": "r²SCAN+rVV10", "relaxed_by": "our DFT code", "cell": {"a": 6.105}, "sites": [["Ga", "4a", 0, 0, 0], ["Sb", "4c", 0.25, 0.25, 0.25]], "starting_structure": "a calculated one from the Materials Project"}, "defect_in_r²SCAN+rVV10": {"supercell_vectors_Å": [[9.157, 0.0, -9.157], [0.0, 9.157, -9.157], [9.157, 9.157, 0.0]], "the_16_nearest_atoms_from_the_guest_by_charge_Å": {"+1": [["Ga", -1.51, -1.49, -1.51], ["Ga", 1.52, -1.49, 1.52], ["Ga", 1.52, 1.54, -1.51], ["Ga", -1.52, 1.55, 1.53], ["Sb", -3.03, -3.02, 0.02], ["Sb", 0.02, -3.03, -3.04], ["Sb", -0.01, -3.03, 3.04], ["Sb", 3.04, -3.03, -0.02], ["Sb", 3.04, 0.0, -3.04], ["Sb", -3.04, 0.04, -3.04], ["Sb", -3.04, 0.0, 3.05], ["Sb", 3.05, 0.05, 3.05], ["Sb", -0.02, 3.07, -3.05], ["Sb", -3.05, 3.07, -0.02], ["Sb", 3.06, 3.07, 0.02], ["Sb", 0.03, 3.07, 3.05]], "0": [["Ga", 1.48, -1.51, 1.48], ["Ga", -1.49, -1.5, -1.49], ["Ga", 1.51, 1.48, -1.53], ["Ga", -1.53, 1.48, 1.51], ["Sb", 3.04, 0.01, 3.03], ["Sb", -0.01, -3.04, 3.04], ["Sb", -3.04, 0.01, -3.04], ["Sb", -3.04, -3.04, 0.02], ["Sb", 3.04, -3.04, -0.02], ["Sb", 0.02, -3.04, -3.04], ["Sb", 3.04, 3.05, -0.02], ["Sb", -0.01, 3.05, 3.04], ["Sb", 0.01, 3.05, -3.04], ["Sb", -3.04, 3.05, 0.0], ["Sb", -3.05, 0.0, 3.05], ["Sb", 3.05, 0.0, -3.05]]}}}, "notes": {"on all the methods": ["Charges from +1 to −1 were calculated, in a supercell of 54 atoms whose images lie 12.9 Å apart. There, at one mean-value k-point, away from Γ, VASP relaxed 26 defect structures with PBEsol, and then, with r²SCAN+rVV10, the best at each charge that the defect held. A relaxation stops, often at its first step in the second functional, once it is predicted to gain under 4 meV more in the first or 8 meV in the second (16 after its first step), and that gain is counted. One that runs out of steps may have up to 50 meV left. The size correction (after Kumagai and Oba) uses a static permittivity of 16.3. Across a direct gap of only 0.53 eV that permittivity may be too large, and so the correction too small. Of the structures in PBEsol, 16 began from random distortions, at charges of +1 and 0. Where PBEsol left other forms near the best there, the lowest few were relaxed in r²SCAN+rVV10 too. That stage found no clearly lower state that is counted.", "With r²SCAN+rVV10, VASP also ran the states that are stable or nearly so in a larger supercell, of 128 atoms whose images lie 17.3 Å apart, but at a charge of 0, a carrier that was held in the first cell didn't stay localised there by our test, which can be too strict. So they all keep the first cell's energies, of which that state's is less sure than usual.", "At a charge of −1 the extra electrons spread widely from each of the search's usual starting structures that settled in PBEsol, whose conduction band lies too low. So four distorted starting structures were relaxed again at a k-point where that band lies 0.35 eV higher. The lowest structure that kept those electrons localised wasn't the best at that charge back at the usual k-point. A DX centre isn't ruled out.", "Only the nearest neighbours are listed, so longer bonds may be left out.", "Every value leaves out spin–orbit coupling, which in r²SCAN+rVV10 narrows the host's gap by 0.22 eV (42%).", "The host was relaxed with its symmetry kept. On a coarser k-mesh that both codes took, VASP's gap with the supercell's PAW files differs from our DFT code's in HSE06 by +0.007 eV (+0.8%), and in DD-RSH-CAM by +0.060 eV (+5.9%). The conduction-band bottom is set by our DFT code's gap, so depths below it from VASP's cells would change by as much against VASP's own.", "DD-RSH-CAM's share of exact exchange comes from the electronic permittivity in r²SCAN, and wasn't made self-consistent. Fitted to the screening in the random-phase approximation on r²SCAN's bands, its inverse range is 1.16 Å⁻¹.", "The search can still miss a lower structure. In 91 settled defects of a random sample, twelve further random starting structures at each charge that they held lowered the least energy at some Fermi level by over 0.1 eV in 11, in r²SCAN's first supercell. The median of those falls was 0.4 eV (17% of the gap), and the largest 1.9 eV. Counting unstable charges too, 27 of 424 states fell by over 0.1 eV. This record's values include no such further random structures.", "These energies are the first supercell's alone, at one k-point. ", "To scale any error here, 0.1 eV is 11% of this crystal's gap in HSE06. The tests and other runs of ours that the methods' notes cite mostly used earlier builds of the programs."], "on r²SCAN+rVV10": ["Aligned by the mean electrostatic potential, HSE06's valence-band top lies 0.20 eV below r²SCAN+rVV10's, and its conduction-band bottom 0.18 eV above r²SCAN+rVV10's, whose gap is 0.50 eV with the supercell's settings. Unless it is said below, a deep level stays put while those edges move, so its depth changes by that edge's shift.", "At a charge of +1, it has 4 Ga at 2.60 to 2.66 Å, where Sb had 4 Ga at 2.64 Å. At a charge of 0, with one unpaired electron and 55% of the atoms' spin on four Ga and one Se, it has 4 Ga at 2.58 to 2.61 Å, where Sb had 4 Ga at 2.64 Å.", "These numbers aren't settled, and are only for information. With the Fermi level at the valence-band top, the formation energy came out at 2.75 eV at a charge of −1.", "The chemical potentials rest on energies at 0 K in r²SCAN+rVV10, by our DFT code, of the elements, the host and any competing phases, each relaxed within its symmetry and searched for lower magnetic states in small cells. Those phases were picked from lists of known and predicted crystals by earlier calculations and learned potentials' estimates, so one may have been missed. Unmeasured cells that seem to be only the host with a little of the guest weren't counted.", "The formation energy depends only on the difference between the two chemical potentials, and other pairs may give the same."], "on HSE06": ["Our DFT code then relaxed the perfect cell and three of the defect's structures in HSE06, on the same lattice but without dispersion forces. The perfect cell's atoms hardly moved. The valence-band top is the perfect cell's highest level, moved by HSE06's step from its k-point to the true top, and the gap of 0.9 eV is HSE06's by our DFT code.", "At each structure's end our DFT code searched for a lower electronic state, with the net spin free. The atoms were held in that search, so it can miss a state that is lower only once they have moved. For the states that count it found none more than 0.03 eV lower.", "As the Fermi level rises through the gap, the defect's charge goes from +1 to 0. (+1/0) is shallow: no deeper state of its electron was found, and a hydrogen-like model with a calculated band mass of 0.056 free-electron masses binds it by under 0.01 eV. No negative state was found to be stable in the gap (though the crossing (+1/−1) lies only 0.22 eV inside the conduction band).", "Counting from the valence-band top, the study from r²SCAN+rVV10's energies, in the same gap, has (+1/0) at 0.86 eV.", "At a charge of +1, it has 4 Ga at 2.60 to 2.66 Å, where Sb had 4 Ga at 2.64 Å.", "The defect's own relaxation in HSE06 gained 0.00 eV at +1, 0.00 eV at 0 and 0.01 eV at −1.", "A shallow level's depth isn't the hybrid's own, since the model takes the mass and permittivity that the study in r²SCAN used."], "on DD-RSH-CAM": ["Our DFT code then relaxed the perfect cell and three of the defect's structures in DD-RSH-CAM, on the same lattice but without dispersion forces. The perfect cell's atoms hardly moved. The valence-band top is the perfect cell's highest level, moved by DD-RSH-CAM's step from its k-point to the true top, and the gap of 1.0 eV is DD-RSH-CAM's by our DFT code. DD-RSH-CAM's share of exact exchange falls from 100% at short range to 7% at long range, which is the inverse of the crystal's electronic permittivity, and is half way between at 0.4 Å.", "At each structure's end our DFT code searched for a lower electronic state, with the net spin free. The atoms were held in that search, so it can miss a state that is lower only once they have moved. For the states that count it found none more than 0.03 eV lower.", "As the Fermi level rises through the gap, the defect's charge goes from +1 to 0. (+1/0) lies 0.93 eV above the valence-band top and 0.09 eV below the conduction-band bottom. No negative state was found to be stable in the gap (though the crossing (0/−1) lies only 0.20 eV inside the conduction band).", "Counting from the valence-band top, the study from r²SCAN+rVV10's energies, in HSE06's gap of 0.9 eV, has (+1/0) at 0.86 eV. That puts (+1/0) 0.02 eV below HSE06's conduction-band bottom.", "At a charge of +1, it has 4 Ga at 2.60 to 2.66 Å, where Sb had 4 Ga at 2.64 Å. At a charge of 0, with one unpaired electron and 57% of the atoms' spin on one Se, four Ga and two Sb, it has 4 Ga at 2.58 to 2.61 Å, where Sb had 4 Ga at 2.64 Å.", "The defect's own relaxation in DD-RSH-CAM gained 0.00 eV at +1, 0.00 eV at 0 and 0.01 eV at −1."]}, "run_times": ["HSE06 single point, with a search for lower states, in our DFT code (54 atoms): 175 s on 8 vCPUs (AMD EPYC).", "HSE06 relaxation, with a search for lower states, in our DFT code, 4 runs (54 atoms): 77 to 533 s each on 8 vCPUs (AMD EPYC).", "HSE06 band edges of the host in our DFT code (2 atoms): 7 s on 16 vCPUs (AMD EPYC).", "DD-RSH-CAM single point, with a search for lower states, in our DFT code (54 atoms): 216 s on 8 vCPUs (AMD EPYC).", "DD-RSH-CAM relaxation, with a search for lower states, in our DFT code, 4 runs (54 atoms): 134 to 1,633 s each on 8 vCPUs (AMD EPYC, Intel Xeon).", "DD-RSH-CAM band edges of the host in our DFT code (2 atoms): 6 s on 16 vCPUs (AMD EPYC).", "HSE06 single point of a reference in our DFT code, 2 runs (2 to 3 atoms): 17 to 18 s each on 8 vCPUs (AMD EPYC).", "r²SCAN+rVV10 single point, with a search for lower states, in our DFT code, 3 runs (54 atoms): 95 to 121 s each on 8 vCPUs (AMD EPYC, Intel Xeon).", "r²SCAN+rVV10 single point of a reference in our DFT code, 2 runs (2 to 3 atoms): 3 to 10 s each on 8 vCPUs (AMD EPYC)."]}